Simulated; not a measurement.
{"formula": "NH4NaMnP2O7·3H2O", "space_group": "Cc", "property": "Bader charges", "method": {"name": "r²SCAN+U (U = 1.7 eV on Mn), with Bader's analysis of the density", "program": "our DFT code", "known_error": "In our tests on over 100 crystals, our DFT code's and VASP's mean charges of an element differed by 0.01 e in the median, and by about 0.3 e at most, in perchlorates, where our DFT code's match a calculation with all the electrons."}, "notes": ["Sites are numbered by element in the order of the structure's list, and are given only where an element's atoms differ by 0.05 e or more.", "A Bader charge is not an oxidation state: in a salt it's usually smaller, and in an alloy it also counts how the atoms share the space.", "Our own script averages the atoms' charges, and gives any maximum of the density on a bond between two like atoms of a non-metal or metalloid to those atoms.", "The remaining notes are on the crystal's structure and ground state.", "In our tests on oxides of divalent Mn or Ni, the gap in r²SCAN with a U was mostly too narrow, by up to 1.8 eV.", "r²SCAN+U can choose the wrong magnetic order, or give one to a crystal that really has none."], "structure": {"cell": {"a": 10.067, "b": 16.268, "c": 5.575, "beta": 103.93}, "sites": [["Na", "4a", 0.0053, 0.0606, 0.0015], ["Mn", "4a", 0.0378, 0.2569, 0.7725], ["P", "4a", 0.3312, 0.3727, 0.9028], ["P", "4a", 0.3508, 0.2123, 0.6939], ["O", "4a", 0.1506, 0.1811, 0.0989], ["O", "4a", 0.1553, 0.0375, 0.7353], ["O", "4a", 0.1764, 0.3605, 0.8579], ["O", "4a", 0.1958, 0.2023, 0.5991], ["O", "4a", 0.3646, 0.4559, 0.8134], ["O", "4a", 0.3819, 0.3096, 0.7132], ["O", "4a", 0.405, 0.038, 0.2492], ["O", "4a", 0.403, 0.177, 0.9538], ["O", "4a", 0.4085, 0.3488, 0.1619], ["O", "4a", 0.4285, 0.1806, 0.5111], ["N", "4a", 0.1418, 0.4356, 0.3189], ["H", "4a", 0.0552, 0.4724, 0.2898], ["H", "4a", 0.1476, 0.4018, 0.4763], ["H", "4a", 0.1355, 0.3971, 0.1696], ["H", "4a", 0.1581, 0.0915, 0.6617], ["H", "4a", 0.1591, 0.1949, 0.2738], ["H", "4a", 0.2441, 0.1757, 0.08], ["H", "4a", 0.2279, 0.4728, 0.3381], ["H", "4a", 0.2429, 0.0119, 0.7349], ["H", "4a", 0.3958, 0.0691, 0.0966], ["H", "4a", 0.4133, 0.0831, 0.3698]], "relaxed_in": "r²SCAN+U (U = 1.7 eV on Mn)", "starting_structure": "a measured one from the Crystallography Open Database"}, "values": {"mean_charges_e": {"Na": 0.9, "Mn": 1.62, "P": 3.86, "O": -1.48, "N": -1.2, "H": 0.58}, "charges_of_unlike_sites_e": {"O1": -1.28, "O2": -1.27, "O3": -1.57, "O4": -1.56, "O5": -1.57, "O6": -1.62, "O7": -1.24, "O8": -1.56, "O9": -1.57, "O10": -1.56, "H1": 0.51, "H2": 0.48, "H3": 0.51, "H4": 0.61, "H5": 0.64, "H6": 0.62, "H7": 0.52, "H8": 0.62, "H9": 0.62, "H10": 0.63}, "mean_basin_volumes_Å3": {"Na": 8.2, "Mn": 10.2, "P": 2.9, "O": 16.1, "N": 15.3, "H": 2.1}}, "ground_state": {"method": "r²SCAN+U", "program": "our DFT code", "energy_above_hull_meV_per_atom": 0, "magnetic_order": "antiferromagnetic"}, "run_times": {"this_property": ["Our DFT code, r²SCAN+U single point with Bader charges (50 atoms, 112 k-points, spin-polarised): 2.3 min on 16 vCPUs (AMD EPYC)."]}}